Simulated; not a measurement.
{"formula": "SrSi(PO4)2", "space_group": "C2/m", "property": "Bader charges", "method": {"name": "r²SCAN, with Bader's analysis of the density", "program": "our DFT code", "known_error": "In our tests on over 100 crystals, our DFT code's and VASP's mean charges of an element differed by 0.01 e in the median, and by about 0.3 e at most, in perchlorates, where our DFT code's match a calculation with all the electrons."}, "notes": ["A Bader charge is not an oxidation state: in a salt it's usually smaller, and in an alloy it also counts how the atoms share the space.", "Our own script averages the atoms' charges, and gives any maximum of the density on a bond between two like atoms of a non-metal or metalloid to those atoms.", "The remaining notes are on the crystal's structure and ground state.", "The gap in r²SCAN is typically 20 to 30% too narrow, by our tests."], "structure": {"cell": {"a": 7.774, "b": 4.973, "c": 7.264, "beta": 94.26}, "sites": [["Sr", "2a", 0, 0, 0], ["Si", "2c", 0, 0, 0.5], ["P", "4i", 0.3654, 0, 0.7017], ["O", "4i", 0.2199, 0, 0.5502], ["O", "4i", 0.3135, 0, 0.8977], ["O", "8j", 0.0213, 0.2471, 0.3238]], "relaxed_in": "r²SCAN", "starting_structure": "a calculated one from the Open Quantum Materials Database"}, "values": {"mean_charges_e": {"Sr": 1.72, "Si": 3.38, "P": 3.91, "O": -1.62}, "mean_basin_volumes_Å3": {"Sr": 17.3, "Si": 2.4, "P": 2.7, "O": 14.3}}, "ground_state": {"method": "r²SCAN", "program": "our DFT code", "energy_above_hull_meV_per_atom": 0, "magnetic_order": "none"}, "run_times": {"this_property": ["Our DFT code, r²SCAN single point with Bader charges (12 atoms, 288 k-points): 22 s on 4 vCPUs (AMD EPYC)."]}}